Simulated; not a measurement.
{"formula": "Ba3ZnB5O10(PO4)", "space_group": "Pmn2_1", "property": "infrared spectrum", "method": {"name": "r²SCAN, from the harmonic vibrations at Γ and the Born charges", "program": "dft", "known_error": "In our tests of r²SCAN on 200 measured infrared and Raman lines of 41 crystals, half of the frequencies were within 1.6% and nine in ten within 7%, soft ones worst, but no intensity was compared with a measurement."}, "notes": ["By symmetry, the optical modes are 32A2, seen in Raman spectra alone; and 39A1 + 31B1 + 39B2, seen in both Raman and infrared spectra.", "Only a few kinds of bond are examined in naming a mode's motion, so it may also stretch others.", "The lines are at their harmonic, transverse frequencies. Stability away from Γ wasn't calculated. Intensities are areas, averaged over directions and for a mole of the formula as it's written. A relative one has the largest as 100, and is null where symmetry forbids the line. Brackets give the direction of the field that is absorbed. Only the main shares of the kinetic energy are given.", "The remaining notes are on the crystal's structure and ground state.", "The gap in r²SCAN is typically 20 to 30% too narrow, by our tests."], "structure": {"cell": {"a": 10.372, "b": 7.083, "c": 8.222}, "sites": [["Ba", "2a", 0, 0.0286, 0], ["Ba", "4b", 0.2305, 0.4357, 0.2133], ["Zn", "2a", 0, 0.2406, 0.6081], ["B", "2a", 0, 0.5927, 0.4352], ["B", "4b", 0.1224, 0.8989, 0.4503], ["B", "4b", 0.2377, 0.0523, 0.7006], ["P", "2a", 0, 0.5663, 0.9362], ["O", "2a", 0, 0.3895, 0.0456], ["O", "2a", 0, 0.4025, 0.4178], ["O", "2a", 0, 0.5208, 0.7536], ["O", "2a", 0, 0.9708, 0.5102], ["O", "4b", 0.1157, 0.689, 0.4334], ["O", "4b", 0.1231, 0.6812, 0.9762], ["O", "4b", 0.1538, 0.1898, 0.7386], ["O", "4b", 0.1538, 0.9878, 0.2929], ["O", "4b", 0.2276, 0.9303, 0.5688]], "relaxed_in": "r²SCAN", "starting_structure": "a calculated one from the Materials Project"}, "values": {"infrared_active_lines": 109, "strongest_line_cm-1": 914, "its_intensity_km_per_mol": 2132, "total_intensity_km_per_mol": 18192, "highest_polar_longitudinal_frequency_cm-1": 1462, "lines": [{"frequency_cm-1": 48, "symmetry": "A1 (∥ c)", "relative_intensity": 0, "raman_active": true, "kinetic_energy": "Ba 84%"}, {"frequency_cm-1": 59, "symmetry": "A2", "relative_intensity": null, "raman_active": true, "kinetic_energy": "Ba 97%"}, {"frequency_cm-1": 70, "symmetry": "A1 (∥ c)", "relative_intensity": 0, "raman_active": true, "kinetic_energy": "Ba 78%"}, {"frequency_cm-1": 71, "symmetry": "B1 (∥ a)", "relative_intensity": 0, "raman_active": true, "kinetic_energy": "Ba 94%"}, {"frequency_cm-1": 72, "symmetry": "B2 (∥ b)", "relative_intensity": 0, "raman_active": true, "kinetic_energy": "Ba 76%"}, {"frequency_cm-1": 78, "symmetry": "A2", "relative_intensity": null, "raman_active": true, "kinetic_energy": "Ba 93%"}, {"frequency_cm-1": 78, "symmetry": "A1 (∥ c)", "relative_intensity": 0, "raman_active": true, "kinetic_energy": "Ba 83%"}, {"frequency_cm-1": 84, "symmetry": "B2 (∥ b)", "relative_intensity": 1, "raman_active": true, "kinetic_energy": "Ba 51%, O 22%, Zn 18%"}, {"frequency_cm-1": 87, "symmetry": "A1 (∥ c)", "relative_intensity": 0, "raman_active": true, "kinetic_energy": "Ba 73%, O 15%"}, {"frequency_cm-1": 89, "symmetry": "B1 (∥ a)", "relative_intensity": 0, "raman_active": true, "kinetic_energy": "Ba 95%"}, {"frequency_cm-1": 92, "symmetry": "B1 (∥ a)", "relative_intensity": 0, "raman_active": true, "kinetic_energy": "Ba 56%, O 25%"}, {"frequency_cm-1": 95, "symmetry": "B2 (∥ b)", "relative_intensity": 3, "raman_active": true, "kinetic_energy": "Ba 84%"}, {"frequency_cm-1": 99, "symmetry": "A2", "relative_intensity": null, "raman_active": true, "kinetic_energy": "Ba 87%"}, {"frequency_cm-1": 100, "symmetry": "A2", "relative_intensity": null, "raman_active": true, "kinetic_energy": "Ba 95%"}, {"frequency_cm-1": 109, "symmetry": "A1 (∥ c)", "relative_intensity": 5, "raman_active": true, "kinetic_energy": "Ba 45%, Zn 27%, O 22%"}, {"frequency_cm-1": 110, "symmetry": "B2 (∥ b)", "relative_intensity": 3, "raman_active": true, "kinetic_energy": "Ba 48%, O 26%, Zn 23%"}, {"frequency_cm-1": 118, "symmetry": "B1 (∥ a)", "relative_intensity": 7, "raman_active": true, "kinetic_energy": "Ba 54%, O 33%"}, {"frequency_cm-1": 119, "symmetry": "A1 (∥ c)", "relative_intensity": 3, "raman_active": true, "kinetic_energy": "Zn 44%, O 33%"}, {"frequency_cm-1": 119, "symmetry": "B2 (∥ b)", "relative_intensity": 0, "raman_active": true, "kinetic_energy": "Ba 59%, Zn 34%"}, {"frequency_cm-1": 130, "symmetry": "A2", "relative_intensity": null, "raman_active": true, "kinetic_energy": "O 70%"}, {"frequency_cm-1": 137, "symmetry": "B1 (∥ a)", "relative_intensity": 0, "raman_active": true, "kinetic_energy": "O 55%, Zn 24%"}, {"frequency_cm-1": 140, "symmetry": "B2 (∥ b)", "relative_intensity": 0, "raman_active": true, "kinetic_energy": "Ba 59%, O 25%"}, {"frequency_cm-1": 141, "symmetry": "A2", "relative_intensity": null, "raman_active": true, "kinetic_energy": "O 74%"}, {"frequency_cm-1": 149, "symmetry": "A2", "relative_intensity": null, "raman_active": true, "kinetic_energy": "O 74%, Zn 19%"}, {"frequency_cm-1": 149, "symmetry": "A1 (∥ c)", "relative_intensity": 0, "raman_active": true, "kinetic_energy": "O 67%, Zn 17%"}, {"frequency_cm-1": 150, "symmetry": "B1 (∥ a)", "relative_intensity": 0, "raman_active": true, "kinetic_energy": "O 90%"}, {"frequency_cm-1": 151, "symmetry": "A1 (∥ c)", "relative_intensity": 0, "raman_active": true, "kinetic_energy": "O 63%"}, {"frequency_cm-1": 154, "symmetry": "B2 (∥ b)", "relative_intensity": 0, "raman_active": true, "kinetic_energy": "O 54%, Ba 20%, P 19%"}, {"frequency_cm-1": 157, "symmetry": "A2", "relative_intensity": null, "raman_active": true, "kinetic_energy": "O 62%, Zn 25%"}, {"frequency_cm-1": 163, "symmetry": "A1 (∥ c)", "relative_intensity": 11, "raman_active": true, "kinetic_energy": "O 59%, Ba 22%"}, {"frequency_cm-1": 170, "symmetry": "A2", "relative_intensity": null, "raman_active": true, "kinetic_energy": "O 68%, P 16%"}, {"frequency_cm-1": 171, "symmetry": "B1 (∥ a)", "relative_intensity": 3, "raman_active": true, "kinetic_energy": "O 88%"}, {"frequency_cm-1": 173, "symmetry": "B2 (∥ b)", "relative_intensity": 1, "raman_active": true, "kinetic_energy": "O 74%, Zn 19%"}, {"frequency_cm-1": 181, "symmetry": "A2", "relative_intensity": null, "raman_active": true, "kinetic_energy": "O 95%"}, {"frequency_cm-1": 182, "symmetry": "B1 (∥ a)", "relative_intensity": 14, "raman_active": true, "kinetic_energy": "O 60%, Ba 22%"}, {"frequency_cm-1": 185, "symmetry": "A1 (∥ c)", "relative_intensity": 0, "raman_active": true, "kinetic_energy": "O 54%, Ba 17%, P 16%"}, {"frequency_cm-1": 186, "symmetry": "B2 (∥ b)", "relative_intensity": 10, "raman_active": true, "kinetic_energy": "O 54%, Ba 17%, P 16%"}, {"frequency_cm-1": 189, "symmetry": "B1 (∥ a)", "relative_intensity": 0, "raman_active": true, "kinetic_energy": "O 97%"}, {"frequency_cm-1": 189, "symmetry": "B2 (∥ b)", "relative_intensity": 5, "raman_active": true, "kinetic_energy": "O 66%, Zn 15%"}, {"frequency_cm-1": 204, "symmetry": "A1 (∥ c)", "relative_intensity": 1, "raman_active": true, "kinetic_energy": "O 76%"}, {"frequency_cm-1": 209, "symmetry": "B2 (∥ b)", "relative_intensity": 0, "raman_active": true, "kinetic_energy": "O 58%, Zn 15%"}, {"frequency_cm-1": 209, "symmetry": "A2", "relative_intensity": null, "raman_active": true, "kinetic_energy": "O 96%"}, {"frequency_cm-1": 209, "symmetry": "B1 (∥ a)", "relative_intensity": 0, "raman_active": true, "kinetic_energy": "O 87%"}, {"frequency_cm-1": 210, "symmetry": "A1 (∥ c)", "relative_intensity": 0, "raman_active": true, "kinetic_energy": "O 68%, Ba 15%"}, {"frequency_cm-1": 217, "symmetry": "A1 (∥ c)", "relative_intensity": 0, "raman_active": true, "kinetic_energy": "O 75%"}, {"frequency_cm-1": 217, "symmetry": "B2 (∥ b)", "relative_intensity": 6, "raman_active": true, "kinetic_energy": "O 86%"}, {"frequency_cm-1": 218, "symmetry": "B1 (∥ a)", "relative_intensity": 2, "raman_active": true, "kinetic_energy": "O 62%, Zn 23%"}, {"frequency_cm-1": 231, "symmetry": "A2", "relative_intensity": null, "raman_active": true, "kinetic_energy": "O 71%"}, {"frequency_cm-1": 258, "symmetry": "A2", "relative_intensity": null, "raman_active": true, "kinetic_energy": "O 81%, B 15%"}, {"frequency_cm-1": 274, "symmetry": "A1 (∥ c)", "relative_intensity": 0, "raman_active": true, "kinetic_energy": "O 83%"}, {"frequency_cm-1": 285, "symmetry": "B2 (∥ b)", "relative_intensity": 0, "raman_active": true, "kinetic_energy": "O 80%"}, {"frequency_cm-1": 290, "symmetry": "B1 (∥ a)", "relative_intensity": 0, "raman_active": true, "kinetic_energy": "O 89%"}, {"frequency_cm-1": 302, "symmetry": "B2 (∥ b)", "relative_intensity": 0, "raman_active": true, "kinetic_energy": "O 81%, B 19%"}, {"frequency_cm-1": 302, "symmetry": "B1 (∥ a)", "relative_intensity": 1, "raman_active": true, "kinetic_energy": "O 89%"}, {"frequency_cm-1": 322, "symmetry": "B2 (∥ b)", "relative_intensity": 0, "raman_active": true, "kinetic_energy": "O 88%"}, {"frequency_cm-1": 332, "symmetry": "A2", "relative_intensity": null, "raman_active": true, "kinetic_energy": "O 89%"}, {"frequency_cm-1": 333, "symmetry": "A1 (∥ c)", "relative_intensity": 0, "raman_active": true, "kinetic_energy": "O 84%, B 15%"}, {"frequency_cm-1": 344, "symmetry": "A2", "relative_intensity": null, "raman_active": true, "kinetic_energy": "O 85%"}, {"frequency_cm-1": 353, "symmetry": "B1 (∥ a)", "relative_intensity": 0, "raman_active": true, "kinetic_energy": "O 86%"}, {"frequency_cm-1": 363, "symmetry": "B2 (∥ b)", "relative_intensity": 0, "raman_active": true, "kinetic_energy": "O 84%"}, {"frequency_cm-1": 377, "symmetry": "A1 (∥ c)", "relative_intensity": 1, "raman_active": true, "kinetic_energy": "O 86%"}, {"frequency_cm-1": 392, "symmetry": "A1 (∥ c)", "relative_intensity": 0, "raman_active": true, "kinetic_energy": "O 92%"}, {"frequency_cm-1": 402, "symmetry": "A2", "relative_intensity": null, "raman_active": true, "kinetic_energy": "O 82%"}, {"frequency_cm-1": 402, "symmetry": "B1 (∥ a)", "relative_intensity": 3, "raman_active": true, "kinetic_energy": "O 82%"}, {"frequency_cm-1": 409, "symmetry": "B2 (∥ b)", "relative_intensity": 2, "raman_active": true, "kinetic_energy": "O 80%"}, {"frequency_cm-1": 421, "symmetry": "B2 (∥ b)", "relative_intensity": 0, "raman_active": true, "kinetic_energy": "O 93%"}, {"frequency_cm-1": 428, "symmetry": "A2", "relative_intensity": null, "raman_active": true, "kinetic_energy": "O 100%"}, {"frequency_cm-1": 428, "symmetry": "A1 (∥ c)", "relative_intensity": 0, "raman_active": true, "kinetic_energy": "O 98%"}, {"frequency_cm-1": 435, "symmetry": "B2 (∥ b)", "relative_intensity": 0, "raman_active": true, "kinetic_energy": "O 84%"}, {"frequency_cm-1": 451, "symmetry": "B1 (∥ a)", "relative_intensity": 0, "raman_active": true, "kinetic_energy": "O 100%"}, {"frequency_cm-1": 452, "symmetry": "A1 (∥ c)", "relative_intensity": 1, "raman_active": true, "kinetic_energy": "O 78%"}, {"frequency_cm-1": 460, "symmetry": "A2", "relative_intensity": null, "raman_active": true, "kinetic_energy": "O 82%, B 17%"}, {"frequency_cm-1": 508, "symmetry": "B1 (∥ a)", "relative_intensity": 2, "raman_active": true, "kinetic_energy": "O 81%, B 19%"}, {"frequency_cm-1": 523, "symmetry": "B2 (∥ b)", "relative_intensity": 0, "raman_active": true, "kinetic_energy": "O 81%, B 16%"}, {"frequency_cm-1": 529, "symmetry": "A2", "relative_intensity": null, "raman_active": true, "kinetic_energy": "O 77%, B 21%"}, {"frequency_cm-1": 530, "symmetry": "A1 (∥ c)", "relative_intensity": 0, "raman_active": true, "kinetic_energy": "O 88%"}, {"frequency_cm-1": 548, "symmetry": "A1 (∥ c)", "relative_intensity": 0, "raman_active": true, "kinetic_energy": "O 81%, B 15%"}, {"frequency_cm-1": 550, "symmetry": "B2 (∥ b)", "relative_intensity": 7, "raman_active": true, "kinetic_energy": "O 78%, P 22%"}, {"frequency_cm-1": 550, "symmetry": "A1 (∥ c)", "relative_intensity": 1, "raman_active": true, "kinetic_energy": "O 79%, P 19%"}, {"frequency_cm-1": 563, "symmetry": "B1 (∥ a)", "relative_intensity": 9, "raman_active": true, "kinetic_energy": "O 76%, P 23%"}, {"frequency_cm-1": 577, "symmetry": "A1 (∥ c)", "relative_intensity": 6, "raman_active": true, "kinetic_energy": "O 74%, P 25%"}, {"frequency_cm-1": 578, "symmetry": "B1 (∥ a)", "relative_intensity": 4, "raman_active": true, "kinetic_energy": "O 62%, B 37%"}, {"frequency_cm-1": 580, "symmetry": "A2", "relative_intensity": null, "raman_active": true, "kinetic_energy": "O 81%, P 18%"}, {"frequency_cm-1": 582, "symmetry": "B2 (∥ b)", "relative_intensity": 1, "raman_active": true, "kinetic_energy": "O 81%"}, {"frequency_cm-1": 585, "symmetry": "B2 (∥ b)", "relative_intensity": 0, "raman_active": true, "kinetic_energy": "O 80%"}, {"frequency_cm-1": 621, "symmetry": "A1 (∥ c)", "relative_intensity": 8, "raman_active": true, "kinetic_energy": "O 85%"}, {"frequency_cm-1": 626, "symmetry": "B1 (∥ a)", "relative_intensity": 6, "raman_active": true, "kinetic_energy": "O 87%"}, {"frequency_cm-1": 638, "symmetry": "B2 (∥ b)", "relative_intensity": 0, "raman_active": true, "kinetic_energy": "O 83%, B 17%"}, {"frequency_cm-1": 643, "symmetry": "A2", "relative_intensity": null, "raman_active": true, "kinetic_energy": "O 71%, B 29%"}, {"frequency_cm-1": 661, "symmetry": "B2 (∥ b)", "relative_intensity": 0, "raman_active": true, "kinetic_energy": "O 64%, B 35%"}, {"frequency_cm-1": 690, "symmetry": "B1 (∥ a)", "relative_intensity": 0, "raman_active": true, "kinetic_energy": "O 67%, B 33%"}, {"frequency_cm-1": 703, "symmetry": "A1 (∥ c)", "relative_intensity": 3, "raman_active": true, "kinetic_energy": "B 72%, O 28%"}, {"frequency_cm-1": 709, "symmetry": "B2 (∥ b)", "relative_intensity": 0, "raman_active": true, "kinetic_energy": "B 58%, O 42%"}, {"frequency_cm-1": 709, "symmetry": "A1 (∥ c)", "relative_intensity": 9, "raman_active": true, "kinetic_energy": "B 66%, O 34%"}, {"frequency_cm-1": 711, "symmetry": "A2", "relative_intensity": null, "raman_active": true, "kinetic_energy": "B 79%, O 21%"}, {"frequency_cm-1": 717, "symmetry": "A2", "relative_intensity": null, "raman_active": true, "kinetic_energy": "O 78%, B 22%"}, {"frequency_cm-1": 718, "symmetry": "B1 (∥ a)", "relative_intensity": 5, "raman_active": true, "kinetic_energy": "B 75%, O 24%"}, {"frequency_cm-1": 728, "symmetry": "B2 (∥ b)", "relative_intensity": 6, "raman_active": true, "kinetic_energy": "B 68%, O 32%"}, {"frequency_cm-1": 743, "symmetry": "A1 (∥ c)", "relative_intensity": 2, "raman_active": true, "kinetic_energy": "O 73%, B 27%"}, {"frequency_cm-1": 745, "symmetry": "B2 (∥ b)", "relative_intensity": 6, "raman_active": true, "kinetic_energy": "O 83%, B 17%"}, {"frequency_cm-1": 752, "symmetry": "A1 (∥ c)", "relative_intensity": 0, "raman_active": true, "kinetic_energy": "O 90%"}, {"frequency_cm-1": 781, "symmetry": "A2", "relative_intensity": null, "raman_active": true, "kinetic_energy": "O 84%, B 15%"}, {"frequency_cm-1": 792, "symmetry": "B1 (∥ a)", "relative_intensity": 14, "raman_active": true, "kinetic_energy": "O 68%, B 32%"}, {"frequency_cm-1": 854, "symmetry": "A1 (∥ c)", "relative_intensity": 10, "raman_active": true, "kinetic_energy": "O 56%, B 44%"}, {"frequency_cm-1": 858, "symmetry": "B1 (∥ a)", "relative_intensity": 1, "raman_active": true, "kinetic_energy": "O 60%, B 40%", "motion": "stretches B–O"}, {"frequency_cm-1": 886, "symmetry": "A2", "relative_intensity": null, "raman_active": true, "kinetic_energy": "B 73%, O 27%", "motion": "stretches B–O"}, {"frequency_cm-1": 890, "symmetry": "B2 (∥ b)", "relative_intensity": 0, "raman_active": true, "kinetic_energy": "O 66%, B 33%"}, {"frequency_cm-1": 897, "symmetry": "B1 (∥ a)", "relative_intensity": 12, "raman_active": true, "kinetic_energy": "B 62%, O 38%", "motion": "stretches B–O"}, {"frequency_cm-1": 899, "symmetry": "B2 (∥ b)", "relative_intensity": 42, "raman_active": true, "kinetic_energy": "B 52%, O 48%", "motion": "stretches B–O"}, {"frequency_cm-1": 902, "symmetry": "A2", "relative_intensity": null, "raman_active": true, "kinetic_energy": "B 62%, O 38%", "motion": "stretches B–O"}, {"frequency_cm-1": 914, "symmetry": "A1 (∥ c)", "relative_intensity": 100, "raman_active": true, "kinetic_energy": "B 72%, O 28%", "motion": "stretches B–O"}, {"frequency_cm-1": 926, "symmetry": "A1 (∥ c)", "relative_intensity": 0, "raman_active": true, "kinetic_energy": "O 99%"}, {"frequency_cm-1": 926, "symmetry": "B2 (∥ b)", "relative_intensity": 0, "raman_active": true, "kinetic_energy": "O 99%"}, {"frequency_cm-1": 979, "symmetry": "B1 (∥ a)", "relative_intensity": 73, "raman_active": true, "kinetic_energy": "B 52%, O 48%", "motion": "stretches B–O"}, {"frequency_cm-1": 1005, "symmetry": "A1 (∥ c)", "relative_intensity": 4, "raman_active": true, "kinetic_energy": "O 65%, B 21%"}, {"frequency_cm-1": 1007, "symmetry": "B2 (∥ b)", "relative_intensity": 17, "raman_active": true, "kinetic_energy": "O 59%, P 39%"}, {"frequency_cm-1": 1009, "symmetry": "A1 (∥ c)", "relative_intensity": 3, "raman_active": true, "kinetic_energy": "O 63%, P 27%"}, {"frequency_cm-1": 1010, "symmetry": "A2", "relative_intensity": null, "raman_active": true, "kinetic_energy": "O 62%, B 29%", "motion": "stretches B–O"}, {"frequency_cm-1": 1015, "symmetry": "B1 (∥ a)", "relative_intensity": 32, "raman_active": true, "kinetic_energy": "O 54%, P 45%"}, {"frequency_cm-1": 1028, "symmetry": "A2", "relative_intensity": null, "raman_active": true, "kinetic_energy": "O 66%, P 30%"}, {"frequency_cm-1": 1033, "symmetry": "B2 (∥ b)", "relative_intensity": 60, "raman_active": true, "kinetic_energy": "O 72%, B 22%", "motion": "stretches B–O"}, {"frequency_cm-1": 1040, "symmetry": "A1 (∥ c)", "relative_intensity": 11, "raman_active": true, "kinetic_energy": "O 57%, P 29%"}, {"frequency_cm-1": 1057, "symmetry": "B2 (∥ b)", "relative_intensity": 2, "raman_active": true, "kinetic_energy": "O 56%, P 36%"}, {"frequency_cm-1": 1057, "symmetry": "A1 (∥ c)", "relative_intensity": 30, "raman_active": true, "kinetic_energy": "O 58%, B 28%", "motion": "stretches B–O"}, {"frequency_cm-1": 1071, "symmetry": "B2 (∥ b)", "relative_intensity": 2, "raman_active": true, "kinetic_energy": "B 77%, O 21%", "motion": "stretches B–O"}, {"frequency_cm-1": 1084, "symmetry": "A2", "relative_intensity": null, "raman_active": true, "kinetic_energy": "O 65%, B 29%", "motion": "stretches B–O"}, {"frequency_cm-1": 1093, "symmetry": "B1 (∥ a)", "relative_intensity": 2, "raman_active": true, "kinetic_energy": "O 69%, B 30%", "motion": "stretches B–O"}, {"frequency_cm-1": 1121, "symmetry": "B2 (∥ b)", "relative_intensity": 3, "raman_active": true, "kinetic_energy": "O 55%, B 43%", "motion": "stretches B–O"}, {"frequency_cm-1": 1129, "symmetry": "A1 (∥ c)", "relative_intensity": 2, "raman_active": true, "kinetic_energy": "O 50%, B 49%", "motion": "stretches B–O"}, {"frequency_cm-1": 1212, "symmetry": "A2", "relative_intensity": null, "raman_active": true, "kinetic_energy": "B 76%, O 24%", "motion": "stretches B–O"}, {"frequency_cm-1": 1225, "symmetry": "A1 (∥ c)", "relative_intensity": 37, "raman_active": true, "kinetic_energy": "B 75%, O 25%", "motion": "stretches B–O"}, {"frequency_cm-1": 1246, "symmetry": "B1 (∥ a)", "relative_intensity": 45, "raman_active": true, "kinetic_energy": "B 75%, O 25%", "motion": "stretches B–O"}, {"frequency_cm-1": 1303, "symmetry": "B2 (∥ b)", "relative_intensity": 32, "raman_active": true, "kinetic_energy": "B 68%, O 32%", "motion": "stretches B–O"}, {"frequency_cm-1": 1325, "symmetry": "A2", "relative_intensity": null, "raman_active": true, "kinetic_energy": "B 72%, O 28%", "motion": "stretches B–O"}, {"frequency_cm-1": 1343, "symmetry": "B1 (∥ a)", "relative_intensity": 0, "raman_active": true, "kinetic_energy": "B 66%, O 34%", "motion": "stretches B–O"}, {"frequency_cm-1": 1360, "symmetry": "A1 (∥ c)", "relative_intensity": 0, "raman_active": true, "kinetic_energy": "B 75%, O 25%", "motion": "stretches B–O"}, {"frequency_cm-1": 1371, "symmetry": "B2 (∥ b)", "relative_intensity": 45, "raman_active": true, "kinetic_energy": "B 72%, O 28%", "motion": "stretches B–O"}, {"frequency_cm-1": 1390, "symmetry": "B1 (∥ a)", "relative_intensity": 69, "raman_active": true, "kinetic_energy": "B 73%, O 27%", "motion": "stretches B–O"}, {"frequency_cm-1": 1404, "symmetry": "A2", "relative_intensity": null, "raman_active": true, "kinetic_energy": "B 71%, O 29%", "motion": "stretches B–O"}, {"frequency_cm-1": 1421, "symmetry": "A1 (∥ c)", "relative_intensity": 3, "raman_active": true, "kinetic_energy": "B 71%, O 29%", "motion": "stretches B–O"}, {"frequency_cm-1": 1439, "symmetry": "B2 (∥ b)", "relative_intensity": 28, "raman_active": true, "kinetic_energy": "B 72%, O 28%", "motion": "stretches B–O"}]}, "ground_state": {"method": "r²SCAN", "program": "dft", "energy_above_hull_meV_per_atom": 0, "magnetic_order": "none"}, "notes_on_the_results": {"notes": ["The Born charges, as means over directions and each element's atoms, are 2.70 for Ba, 2.14 for Zn, 2.27 for B, 3.16 for P and −1.77 for O. A line's dipole needn't follow from the mean Born charges, since their principal values run from 0.73 to 2.86 for B and from −2.72 to −1.02 for O."]}, "run_times": {"this_property": ["r²SCAN DFPT Γ-point phonons, permittivity and Born charges with their ground state (48 atoms, 24 k-points, further k-points of its own for the field's response): 4.1 min on 16 vCPUs (AMD EPYC)."]}}